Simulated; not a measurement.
{"formula": "SrMnO3", "space_group": "Pm-3m", "property": "magnetic ordering temperature, exchange couplings and magnons", "method": {"name": "r²SCAN linear response, with a classical Monte Carlo", "program": "The DFT code and UppASD 6.0.2"}, "notes": ["The spins are turned slightly, with all the electrons free to relax, and the energy is mapped on E = −Σ J e·e over pairs of unit vectors, so a positive J favours parallel spins.", "The magnons are from linear spin-wave theory without anisotropy.", "The response leaves out the U with which the crystal was relaxed.", "The Curie–Weiss temperature is much rougher than an ordering temperature, and can have the wrong sign where couplings compete.", "A coupling's neighbours are the number of such pairs that an atom of its first site has, on average.", "With the same couplings, quantum spins S would have mean-field and Curie–Weiss temperatures (S + 1)/S times as large as these classical ones.", "The remaining notes are on the crystal's structure and ground state.", "In our tests on oxides, the gap in r²SCAN with a U missed measured ones by 0.5 eV on average, and was about as often too wide as too narrow.", "r²SCAN+U can choose the wrong magnetic order, or give one to a crystal that really has none."], "structure": {"cell": {"a": 3.798}, "sites": [["Sr", "1a", 0, 0, 0], ["Mn", "1b", 0.5, 0.5, 0.5], ["O", "3c", 0, 0.5, 0.5]], "relaxed_in": "r²SCAN+U (U = 1.7 eV on Mn)", "starting_structure": "a calculated one from the Materials Project"}, "values": {"neel_temperature_K": 164, "mean_field_temperature_K": 272, "curie_weiss_temperature_K": -430, "model_keeps_the_order": true, "magnon_bandwidth_meV": 45, "fastest_magnon_speed_km_per_s": 14, "mean_spins_with_what_they_induce_μB": {"Mn": 2.92}, "chief_couplings": [{"pair": "Mn–Mn", "distance_Å": 3.8, "neighbours": 6, "spins": "opposed", "J_meV": -15.3}, {"pair": "Mn–Mn", "distance_Å": 5.37, "neighbours": 12, "spins": "parallel", "J_meV": -1.3}, {"pair": "Mn–Mn", "distance_Å": 7.6, "neighbours": 6, "spins": "parallel", "J_meV": -0.7}]}, "measured": ["Measured: Néel temperature 260 K (perovskite)."], "ground_state": {"method": "r²SCAN+U", "program": "dft", "energy_above_hull_meV_per_atom": 40, "magnetic_order": "antiferromagnetic"}, "notes_on_the_results": {"notes": ["In this calculation it is an insulator.", "All of one atom's couplings add up to: Mn +70.2 meV. In such a sum each counts as positive where it favours this order. The model fades them out between 7 and 14 Å, and each sum is of the faded ones, though the chief couplings are given whole. In the model, parallel spins lie 91 meV per spin above this order, with the structure held.", "In the model this order is stable against every small turn, so no spiral, canting or other order lies lower.", "The response is on a k-mesh of 216 points, with a smearing of 0.05 eV.", "For Cr, Mn, Fe and Ni, r²SCAN's couplings are usually too strong (judging by Alaei et al., arXiv:2504.15764). Classical spins order too low, which partly hides that in the temperature.", "The remaining notes are on the crystal's structure and ground state.", "The crystal lies 40 meV per atom above another structure of this formula, one from the Materials Project in space group C222_1."]}, "run_times": {"this_property": ["r²SCAN single point (10 atoms, 5×5×5 k-mesh, spin-polarised, light settings): 6 s on 4 vCPUs (AMD EPYC).", "r²SCAN single point with exchange couplings (10 atoms, 6×6×6 k-mesh, spin-polarised): 2.9 min on 4 vCPUs (Intel Xeon).", "UppASD, classical Heisenberg Monte Carlo temperature scan with the model's ground state and spin waves (2 spins and 202 couplings per cell, supercells of some thousands of spins): 2.2 min on 2 vCPUs (Intel Xeon).", "Together these used 17 vCPU-minutes."]}}